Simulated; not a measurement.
{"formula": "ThPd6Hg", "space_group": "P4/mmm", "property": "Bader charges", "method": {"name": "r²SCAN, with Bader's analysis of the density", "program": "our DFT code", "known_error": "In our tests on over 100 crystals, our DFT code's and VASP's mean charges of an element differed by 0.01 e in the median, and by about 0.3 e at most, in perchlorates, where our DFT code's match a calculation with all the electrons."}, "notes": ["Sites are numbered by element in the order of the structure's list, and are given only where an element's atoms differ by 0.05 e or more.", "A Bader charge is not an oxidation state: in a salt it's usually smaller, and in an alloy it also counts how the atoms share the space.", "Our own script averages the atoms' charges, and gives any maximum of the density on a bond between two like atoms of a non-metal or metalloid to those atoms.", "Electrons between the atoms, as in an electride, count as an atom's unless the density has a maximum there.", "The values leave out spin–orbit coupling."], "structure": {"cell": {"a": 4.144, "c": 8.068}, "sites": [["Th", "1a", 0, 0, 0], ["Pd", "1c", 0.5, 0.5, 0], ["Pd", "1d", 0.5, 0.5, 0.5], ["Pd", "4i", 0, 0.5, 0.2543], ["Hg", "1b", 0, 0, 0.5]], "relaxed_in": "r²SCAN", "starting_structure": "a calculated one from the Alexandria database"}, "values": {"mean_charges_e": {"Th": 1.81, "Pd": -0.32, "Hg": 0.1}, "charges_of_unlike_sites_e": {"Pd1": -0.51, "Pd2": -0.11, "Pd3": -0.32}, "mean_basin_volumes_Å3": {"Th": 18.3, "Pd": 17.0, "Hg": 18.2}}, "ground_state": {"method": "r²SCAN", "program": "our DFT code", "energy_above_hull_meV_per_atom": 0, "magnetic_order": "none"}, "run_times": {"this_property": ["Our DFT code, r²SCAN single point with Bader charges (8 atoms, 648 k-points): 42 s on 4 vCPUs (Intel Xeon)."]}}